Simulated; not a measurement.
{"formula": "Fr2PuI6", "space_group": "Fm-3m", "property": "altermagnetism and spin splitting", "method": {"name": "r²SCAN+U (U = 1 eV on Pu)", "program": "dft", "known_error": "Its classing of a given order agreed with a second analysis for all 137 antiferromagnets in our tests, so it is as sure as the calculated order and structure."}, "notes": ["In the calculated order, spins are opposed in half of the Pu–Pu pairs at 8.55 Å and in all at 12.09 Å. The real crystal's pattern can be another.", "The values leave out spin–orbit coupling.", "The remaining notes are on the crystal's structure and ground state.", "Nearly all the compounds of Fr from which the hull is built are copies of like elements' compounds, so a missing competing phase is likelier than usual.", "The moments on plutonium are the spins alone, without the orbital moment, which opposes the spin and is usually as large or larger. The real moments on plutonium, and their order, may be quite different, or they may vanish. With five 5f electrons plutonium's real moment is about 1 μB at most, and with six it is zero, so a larger spin here doesn't mean a larger real moment.", "An order of f orbitals can distort a crystal far more here than it really does.", "r²SCAN+U can choose the wrong magnetic order, or give one to a crystal that really has none."], "caution": "The crystal's structure or ground state is in some doubt; see the notes after the results.", "values": {"is_altermagnet": false, "largest_spin_moment_within_a_sphere_μB": 4.35}, "structure": {"cell": {"a": 12.089}, "sites": [["Fr", "8c", 0.25, 0.25, 0.25], ["Pu", "4a", 0, 0, 0], ["I", "24e", 0.2484, 0, 0]], "relaxed_in": "r²SCAN+U (U = 1 eV on Pu)", "starting_structure": "a guess, made by putting other elements into another crystal's structure, with its cell estimated from like compounds, by learned potentials and a fit to DFT's volumes"}, "ground_state": {"method": "r²SCAN+U", "program": "dft", "energy_above_hull_meV_per_atom": 0, "magnetic_order": "antiferromagnetic"}, "notes_on_the_results": {"notes": ["It isn't an altermagnet, since a translation takes one spin's atoms to the other's, which makes the two spins' bands the same at every k-point. None of the orders that were searched is one.", "The remaining notes are on the crystal's structure and ground state.", "An order of the f orbitals strains the crystal by up to 1.3% and shifts atoms by up to 0.02 Å, which is averaged out in the structure that is given.", "The ground state's band edges weren't searched for again with spin–orbit coupling, so its gap with that may be too wide."]}}